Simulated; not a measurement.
{"formula": "Nb2Mn5AlB2", "space_group": "P4/mbm", "property": "plasma frequency and Fermi velocity", "method": {"name": "r²SCAN", "program": "The DFT code and BoltzTraP2 26.3.1", "known_error": "In our tests on 28 metals, its plasma frequencies missed the measured ones by 13% in the median and were mostly too high, most of all in the magnets Fe and FeSn, at 1.7 and 2.6 times the measured."}, "notes": ["BoltzTraP2 interpolated the bands from 106 irreducible k-points. The sums over the Fermi surface are at 300 K, without spin–orbit coupling. The plasma frequency is Drude's, unscreened. All electrons are taken to have one mean free path λ, which isn't calculated. Correlations that make electrons heavier are left out.", "These are the figures of the magnetic order that is given, and can change much with that order.", "The remaining notes are on the crystal's structure and ground state.", "r²SCAN can give a metal moments that are too large, or that the real one lacks, and can choose the wrong order."], "caution": "The crystal's structure or ground state is in some doubt; see the notes after the results.", "structure": {"cell": {"a": 8.629, "c": 3.17}, "sites": [["Nb", "4g", 0.1754, 0.6754, 0], ["Mn", "2c", 0, 0.5, 0.5], ["Mn", "8j", 0.068, 0.222, 0.5], ["Al", "2a", 0, 0, 0], ["B", "4g", 0.3811, 0.8811, 0]], "relaxed_in": "r²SCAN", "starting_structure": "a calculated one from the Alexandria database"}, "values": {"plasma_frequency_eV": 2.72, "rms_fermi_velocity_1e5_m_per_s": 3.01, "resistivity_times_mean_free_path_1e-16_ohm_m2": 24.3, "lowest_plasma_frequency_eV": 1.87, "highest_plasma_frequency_eV": 3.89, "resistivity_times_mean_free_path_along_best_axis_1e-16_ohm_m2": 13.3, "resistivity_times_mean_free_path_along_worst_axis_1e-16_ohm_m2": 41.3, "spin_polarisation_of_current_percent": 40}, "ground_state": {"method": "r²SCAN", "program": "dft", "energy_above_hull_meV_per_atom": 101, "magnetic_order": "ferrimagnetic", "kind_of_order_is_decided_in_this_method": false}, "notes_on_the_results": {"notes": ["The plasma frequency is 1.87 eV in the ab plane and 3.89 along c, with a root mean square of 2.72.", "The resistivity times λ is 41.3 × 10⁻¹⁶ Ω m² in the ab plane and 13.3 along c, with a harmonic mean of 24.3.", "The mean plasma frequency is 2.27 eV for the majority spin and 1.49 eV for the minority spin, which add in squares. In these sums the two spins have 0.10 and 0.27 states per eV and atom, with root-mean-square velocities of 4.80 and 1.94 × 10⁵ m/s. With one relaxation time, the current's spin polarisation is 40%, in favour of the majority spin.", "The remaining notes are on the crystal's structure and ground state.", "The magnetic order is undecided, since the lowest states are too close to rank with confidence."]}, "run_times": {"this_property": ["r²SCAN single point with band energies, 3 runs (20 atoms, 352 k-points, spin-polarised): from 53 s (bands at 50 k-points) to 2.0 min (bands at 320 k-points) on 16 vCPUs (Intel Xeon), summing to 3.8 min.", "BoltzTraP2, band interpolation and Boltzmann transport, 2 runs (20 atoms, 22 bands): 5 s (106 irreducible k-points) and 6 s (50 irreducible k-points) on 4 vCPUs (Intel Xeon).", "Together these used 61 vCPU-minutes."]}}